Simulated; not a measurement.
{"formula": "Cr(BF4)2", "space_group": "C2/m", "property": "refractive index and optical absorption", "method": {"name": "r²SCAN+U+rVV10 by independent particles, moved to HSE06's gap, without excitons, local fields, phonons or spin–orbit coupling", "program": "dft", "known_error": "We have no test on magnets, and in our tests on 54 other crystals with direct gaps over 1.2 eV, it missed the refractive index measured below the gap by 3% on average."}, "notes": ["In a magnet one shift for all transitions is crude, and those within an ion's own shell, which colour many such crystals, are missing. Local fields would lower the index and the absorption most for light polarised perpendicular to its chains.", "The onsets share the error of HSE06's gap. In our tests on 44 magnetic insulators of 3d metals, HSE06 missed the measured gap, mostly an edge of absorption, by 0.7 eV on average, and was usually too wide.", "The remaining notes are on the crystal's structure and ground state.", "In our tests on five chlorides and bromides, the gap in r²SCAN with a U was up to 1.5 eV too narrow. We have tested no fluoride, whose gap may be several eV too narrow.", "r²SCAN+U+rVV10 can choose the wrong magnetic order, or give one to a crystal that really has none."], "caution": "Some of these results are doubtful; see the notes after them.", "structure": {"cell": {"a": 9.531, "b": 5.623, "c": 4.85, "beta": 106.05}, "sites": [["Cr", "2a", 0, 0, 0], ["B", "4i", 0.1995, 0, 0.6711], ["F", "4i", 0.1605, 0, 0.3599], ["F", "4i", 0.3466, 0, 0.77], ["F", "8j", 0.1321, 0.1974, 0.76]], "relaxed_in": "r²SCAN+U+rVV10 (U = 1 eV on Cr)", "starting_structure": "a calculated one from the Alexandria database"}, "values": {"refractive_index_at_long_wavelengths": 1.39, "electronic_permittivity": 1.93, "refractive_index_at_589_nm": 1.39, "refractive_index_at_589_nm_by_polarisation": {"along b": 1.38, "at 23° from a": 1.4, "at 39° from c": 1.41}, "birefringence_at_long_wavelengths": 0.027, "birefringence_at_589_nm": 0.028, "abbe_number": 120, "onset_of_direct_absorption_at_1_per_μm_eV": 6.85, "onset_above_band_gap_eV": 2.58, "onset_of_direct_absorption_at_10_per_μm_eV": 8.25, "direct_absorption_at_589_nm_per_μm": 0, "efficiency_of_an_ideal_solar_cell_0.5_μm_thick_by_direct_absorption_percent": 0.0}, "ground_state": {"method": "r²SCAN+U+rVV10", "program": "dft", "energy_above_hull_meV_per_atom": 38, "magnetic_order": "antiferromagnetic", "kind_of_order_is_decided_in_this_method": false}, "notes_on_the_results": {"notes": ["Every transition is moved up by 2.03 eV, which makes the least direct gap 4.27 eV, as in HSE06. That is also its band gap.", "The transition across r²SCAN+U+rVV10's least direct gap is forbidden or nearly so: its Kane energy 2|p|²/m is under 0.01 eV. No transition at that point up to 3.0 eV higher has a mean Kane energy of 1 eV.", "Direct absorption that is under 1 per μm, but can still matter in a thick piece, begins at the least direct gap of 4.27 eV.", "Some polarisation reaches 1 per μm at 5.01 eV, but from 5.04 to 6.82 eV none does, and only at 8.42 eV do they all. The first polarisation lies at 52° from c and the last at 31° from a, 86° apart. In between, the strongest absorption falls back to 0.00 per μm, at 5.21 eV.", "Up to 11 eV, the mean ε₂, smoothed by 0.1 eV, has a peak of 0.34 at 8.3 eV.", "A weaker band lies below the main absorption, and the onset at 1 per μm may be either's.", "The remaining notes are on the crystal's structure and ground state.", "The crystal lies 38 meV per atom above another structure of this formula, one from our own calculations in space group C2/m too but with its atoms arranged differently.", "The magnetic order is undecided, since the lowest states are too close to rank with confidence.", "The gap depends on the order: in r²SCAN+U+rVV10 and on the same k-points, another state, with a net moment of 4.0 μB per formula unit, has a gap that is 0.05 eV narrower."]}, "run_times": {"this_property": ["HSE06 single point with band energies (22 atoms, 36 k-points, bands at 4 k-points, spin-polarised): 39 s on 16 vCPUs (AMD EPYC).", "r²SCAN+U+rVV10 single point with independent-particle optics (22 atoms, 192 k-points, 144 bands, k·p interpolation between the k-points, spin-polarised): 73 s on 16 vCPUs (AMD EPYC).", "r²SCAN+U+rVV10 single point with independent-particle optics (22 atoms, 192 k-points, 1 k-point for the optics, 40 empty bands, spin-polarised): 34 s on 16 vCPUs (AMD EPYC).", "Together these used 39 vCPU-minutes."]}}